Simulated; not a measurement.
{"formula": "Ba4Bi3MgO12", "space_group": "Im-3m", "property": "optical response and colour of a metal", "method": {"name": "r²SCAN", "program": "dft", "known_error": "In our tests on 21 metals, its reflectance near 633 nm missed the measured one by 4 percentage points in the median, but by 19 to 28 in copper, TiN and AuAl₂, and in an earlier test by 38 in VN."}, "notes": ["The spectrum is that of independent particles, without local fields or spin–orbit coupling. The free electrons' damping isn't calculated, but taken as 0.1 eV. The transitions between bands are smeared by 0.1 eV, and their lifetimes, which would smooth peaks and dips, are left out.", "A reflectance is a flat surface's at normal incidence, and the colour is that of its mirror reflection in daylight. They and ε are means over polarisations. The film is free-standing and has that mean ε, and the sunlight is AM1.5G. The sphere is far smaller than the wavelength, and a value for a range is a mean over photon energy.", "The lowest plasmon is taken as the first energy at which ε₁ rises through zero with an ε₂ under 2, or under 5 if that zero is sharp. The strongest peak of energy loss can lie far higher."], "caution": "The crystal's structure or ground state is in some doubt; see the notes after the results.", "values": {"unscreened_plasma_energy_of_free_electrons_eV": 2.32, "lowest_plasmon_eV": 1.05, "interband_onset_eV": 2.3, "width_of_clear_window_above_plasmon_eV": 1.26, "reflectance_percent": {"450 nm": 18, "550 nm": 15, "633 nm": 14, "650 nm": 13}, "permittivity_at_633_nm": {"ε1": 4.7, "ε2": 0.53}, "interband_ε2": {"0.5 eV": 0.02, "0.75 eV": 0.44, "1 eV": 0.35, "1.25 eV": 0.11, "1.5 eV": 0.05, "2 eV": 0.6, "3 eV": 2.2, "5 eV": 1.9}, "colour_CIELAB": {"L*": 46, "a*": -1, "b*": -5, "C*": 5}, "sunlight_absorbed_by_an_opaque_piece_percent": 80, "daylight_through_a_10_nm_film_percent": 85, "absorption_of_a_small_sphere_in_water_um2_per_um3": {"400 to 700 nm": 5.8, "700 to 1350 nm": 3.2}, "mean_interband_ε2_from_800_to_2500_nm": 0.22}, "structure": {"cell": {"a": 8.501}, "sites": [["Ba", "8c", 0.25, 0.25, 0.25], ["Bi", "6b", 0, 0.5, 0.5], ["Mg", "2a", 0, 0, 0], ["O", "12d", 0.25, 0, 0.5], ["O", "12e", 0.2533, 0, 0]], "relaxed_in": "r²SCAN", "starting_structure": "a calculated one from the Materials Project"}, "ground_state": {"method": "r²SCAN", "program": "dft", "energy_above_hull_meV_per_atom": 14, "magnetic_order": "none"}, "notes_on_the_results": {"notes": ["With the transitions between bands, the lowest plasmon lies at 1.05 eV, where the mean ε₁ rises through zero and ε₂, with the free electrons' part, is 0.75.", "Up to 8 eV, the mean ε₂ of the transitions between bands has local peaks of 0.52 at 0.8 eV, 2.6 at 2.8 eV and 5.4 at 7.4 eV. It first reaches 1 at 2.30 eV. It stays under 1 from the plasmon up to 2.30 eV, which is a clear window of 1.26 eV.", "Between 0.5 and 5 eV, a small sphere of it in water absorbs with its most prominent peak at 0.79 eV, where its cross-section for each volume is 53 μm² per μm³ and ε is −3.3 + 1.6i. The sphere's plasmon needs ε₁ near −3.5 and a small ε₂.", "The remaining notes are on the crystal's structure and ground state.", "By the formula's charges, its Bi has a partly filled s shell, so in the real crystal those ions may split into two valences and open a gap. In our tests BaBiO₃, SrBiO₃ and BiO₂ were metals with one Bi site, but had gaps in lower forms with two."]}, "run_times": {"this_property": ["r²SCAN single point with independent-particle optics (20 atoms, 6×6×6 k-mesh, 197 bands, k·p interpolation between the k-points): 93 s on 4 vCPUs (AMD EPYC)."]}}